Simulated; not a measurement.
{"formula": "C12H16N2", "space_group": "P2_1/c", "property": "band gap", "method": {"name": "HSE06, without phonons or spin–orbit coupling, but for the values that name the coupling", "program": "dft", "known_error": "In our tests on crystals of molecules or rare-gas atoms, HSE06's gap was 2 to 4.6 eV narrower than our G₀W₀'s and 3.8 narrower than one measured band gap, though 0.3 above one edge of absorption."}, "notes": ["Coordinates of k are in the reciprocal axes of the conventional cell."], "structure": {"cell": {"a": 7.09, "b": 8.14, "c": 10.563, "beta": 120.91}, "sites": [["C", "4e", 0.003, 0.079, 0.045], ["C", "4e", 0.1218, 0.0346, 0.2011], ["C", "4e", 0.1202, 0.2221, 0.0205], ["C", "4e", 0.2295, 0.6338, 0.4962], ["C", "4e", 0.22, 0.1417, 0.6317], ["C", "4e", 0.3649, 0.2437, 0.1078], ["H", "4e", 0.0369, 0.2595, 0.9055], ["H", "4e", 0.2188, 0.748, 0.4391], ["H", "4e", 0.2172, 0.1542, 0.7329], ["H", "4e", 0.1994, 0.0179, 0.5891], ["H", "4e", 0.3278, 0.6557, 0.6149], ["H", "4e", 0.3114, 0.5409, 0.4671], ["H", "4e", 0.4601, 0.1543, 0.1934], ["H", "4e", 0.4427, 0.2078, 0.5505], ["N", "4e", 0.2129, 0.0039, 0.3254]], "relaxed_in": "r²SCAN+rVV10", "starting_structure": "a measured one from the Crystallography Open Database"}, "values": {"band_gap_eV": 6.98, "gap_type": "indirect, but nearly direct", "valence_top_at": "zone-boundary point k = (0.5, 0, 0)", "conduction_bottom_at": "Γ", "least_direct_gap_eV": 7.0, "least_direct_gap_at": "zone-boundary point k = (0.5, 0, 0)", "band_gap_with_spin_orbit_eV": 6.98}, "ground_state": {"method": "r²SCAN+rVV10", "program": "dft", "energy_above_hull_meV_per_atom": 220, "band_gap_eV": 5.84, "magnetic_order": "none"}, "notes_on_the_results": {"notes": ["Spin–orbit coupling doesn't change the gap in r²SCAN on this structure, and so is taken not to change HSE06's.", "The remaining notes are on the crystal's structure and ground state.", "Its volume ends 11% smaller than in the measured structure from which it began. The calculation leaves out thermal and zero-point expansion."]}, "run_times": {"this_property": ["HSE06 single point with band energies (60 atoms, 12 k-points, bands at 6 k-points): 26 s on 16 vCPUs (AMD EPYC).", "r²SCAN single point, 2 runs (60 atoms): 7 s (24 k-points) and 8 s (72 k-points) on 16 vCPUs (AMD EPYC).", "r²SCAN single point with band energies, 2 runs (60 atoms, 24 k-points): 8 s (bands at 11 k-points) and 14 s (bands at 64 k-points) on 16 vCPUs (AMD EPYC).", "r²SCAN+SOC single point with band energies (60 atoms, 24 k-points, with a search for the band edges over many further k-points): 22 s on 16 vCPUs (AMD EPYC).", "Together these used 23 vCPU-minutes.", "Of these, the runs added for a study of the band edges with spin–orbit coupling (methods run: r²SCAN, r²SCAN+SOC) used 16 vCPU-minutes.", "A calculation may also rest on runs that weren't added for it."]}}